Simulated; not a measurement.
{"formula": "Sr2Ir3O8", "space_group": "C2/m", "property": "electronic permittivity and Born charges", "method": {"name": "HSE06 perturbation theory, with the ions held, on the structure from r²SCAN, in its magnetic order and averaged over that order's domains", "program": "dft", "known_error": "In our tests of HSE06 on 15 magnetic insulators, beside four in which it gave no value or didn't finish, the electronic permittivity was typically 6% from the measured one, and no crystal's mean error was much over 10%, except in two compounds of Eu, whose values were 20 and 51% too high, but no tested crystal had a moment on a 4d or 5d metal."}, "notes": ["The indices and the reflectance, at normal incidence, hold well below the gap and above the vibrations, and the polarisability is by Clausius and Mossotti's relation. A single permittivity is a mean over directions, and the single index and the reflectance follow from the mean electronic permittivity. The principal indices are listed lowest first, and the birefringence is their spread.", "Tensors have x along a and y in the plane of a and b, and a Born tensor is that of the atom at its site's listed position, with a row for each direction of the field. An element's sites are numbered in the structure's order.", "The structure's stability wasn't tested in HSE06.", "The remaining notes are on the crystal's structure and ground state.", "The ground state's two gaps alone don't show whether spin–orbit coupling has inverted the bands.", "The magnetic orders were compared without spin–orbit coupling, which is strong on Ir, and can change which is lowest.", "r²SCAN can choose the wrong magnetic order, or give one to a crystal that really has none."], "caution": "Some of these results are doubtful; see the notes after them.", "values": {"electronic_permittivity": 6.18, "refractive_index": 2.49, "principal_refractive_indices": [1.881, 2.561, 2.908], "birefringence": 1.027, "reflectance_below_the_gap": 0.182, "electronic_polarisability_Å3_per_formula_unit": 27.5, "electronic_permittivity_tensor": [[4.02, 0, -1.1], [0, 8.46, 0], [-1.1, 0, 6.08]], "born_charges_e": [{"site": "Sr", "mean": 2.68, "tensor": [[3.37, 0, 0.38], [0, 2.26, 0], [0.41, 0, 2.41]]}, {"site": "Ir1", "mean": 4.51, "tensor": [[3.64, 0, -2.22], [0, 5.36, 0], [-3.79, 0, 4.53]]}, {"site": "Ir2", "mean": 3.11, "tensor": [[1.42, 0, -0.1], [0, 4.3, 0], [-0.19, 0, 3.62]]}, {"site": "O1", "mean": -2.12, "tensor": [[-1.22, 0, 0.22], [0, -2.8, 0], [0.3, 0, -2.34]]}, {"site": "O2", "mean": -1.49, "tensor": [[-1.67, 0, 0.38], [0, -1.98, 0], [0.24, 0, -0.82]]}, {"site": "O3", "mean": -2.22, "tensor": [[-1.86, -0.68, 0.12], [-0.81, -2.24, 0.98], [0.57, 0.53, -2.57]]}]}, "structure": {"cell": {"a": 11.358, "b": 6.361, "c": 5.391, "beta": 110.76}, "sites": [["Sr", "4i", 0.2801, 0, 0.8325], ["Ir", "2a", 0, 0, 0], ["Ir", "4h", 0, 0.2546, 0.5], ["O", "4i", 0.0918, 0, 0.4088], ["O", "4i", 0.4013, 0, 0.5409], ["O", "8j", 0.097, 0.2189, 0.8868]], "relaxed_in": "r²SCAN", "starting_structure": "a calculated one from the Alexandria database"}, "ground_state": {"method": "r²SCAN", "program": "dft", "energy_above_hull_meV_per_atom": 27, "magnetic_order": "antiferromagnetic"}, "notes_on_the_results": {"notes": ["Where the gap without exact exchange is narrow or closed, as it is here, HSE06's electronic permittivity can be far off.", "Spin–orbit coupling may invert the bands, and these values, which leave it out, could then be far off.", "The remaining notes are on the crystal's structure and ground state.", "In its magnetic order, a distortion strains the crystal by up to 0.9% and shifts atoms by up to 0.04 Å, which is averaged out in the structure that is given.", "Without a U, the gap in r²SCAN of a compound with moments on an open d shell can be several times too narrow."]}, "run_times": {"this_property": ["HSE06 single point (26 atoms, 24 k-points, spin-polarised): 54 s on 16 vCPUs (AMD EPYC).", "HSE06 DFPT permittivity and Born charges with their ground state (26 atoms, 24 k-points, further k-points of its own for the field's response, spin-polarised): 14 min on 32 vCPUs (AMD EPYC).", "Together these used 7.8 vCPU-hours."]}}